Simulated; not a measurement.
{"formula": "MgNiSi2", "space_group": "Cmcm", "property": "plasma frequency and Fermi velocity", "method": {"name": "r²SCAN", "program": "The DFT code and BoltzTraP2 26.3.1", "known_error": "In our tests on 28 metals, its plasma frequencies missed the measured ones by 13% in the median and were mostly too high, most of all in the magnets Fe and FeSn, at 1.7 and 2.6 times the measured."}, "notes": ["BoltzTraP2 interpolated the bands from 315 irreducible k-points. The sums over the Fermi surface are at 300 K, without spin–orbit coupling. The plasma frequency is Drude's, unscreened. All electrons are taken to have one mean free path λ, which isn't calculated. Correlations that make electrons heavier are left out."], "values": {"plasma_frequency_eV": 4.67, "rms_fermi_velocity_1e5_m_per_s": 6.42, "resistivity_times_mean_free_path_1e-16_ohm_m2": 16.9, "lowest_plasma_frequency_eV": 4.28, "highest_plasma_frequency_eV": 5.03, "resistivity_times_mean_free_path_along_best_axis_1e-16_ohm_m2": 14.7, "resistivity_times_mean_free_path_along_worst_axis_1e-16_ohm_m2": 20.4}, "structure": {"cell": {"a": 3.682, "b": 8.921, "c": 6.743}, "sites": [["Mg", "4c", 0, 0.0656, 0.25], ["Ni", "4c", 0, 0.7855, 0.25], ["Si", "8f", 0, 0.3547, 0.0484]], "relaxed_in": "r²SCAN", "starting_structure": "a calculated one from the Alexandria database"}, "ground_state": {"method": "r²SCAN", "program": "dft", "energy_above_hull_meV_per_atom": 64, "magnetic_order": "none"}, "notes_on_the_results": {"notes": ["The plasma frequency is 5.03 eV along c, 4.67 along b and 4.28 along a, with a root mean square of 4.67. On their own k-mesh, these sums have 0.28 states per eV and atom at the Fermi level.", "The resistivity times λ is 14.7 × 10⁻¹⁶ Ω m² along c, 16.6 along b and 20.4 along a, with a harmonic mean of 16.9.", "The remaining notes are on the crystal's structure and ground state.", "Another structure of this formula, one from Alexandria in space group P2_1/m, lies 29 meV per atom below the crystal."]}, "run_times": {"this_property": ["r²SCAN single point with band energies (8 atoms, 480 k-points, bands at 144 k-points): 33 s on 4 vCPUs (Intel Xeon).", "r²SCAN single point with band energies, 2 runs (8 atoms, 480 k-points): 6 s (bands at 315 k-points) and 12 s (bands at 320 k-points) on 16 vCPUs (Intel Xeon).", "BoltzTraP2, band interpolation and Boltzmann transport, 2 runs (8 atoms, 6 bands): 14 s (144 irreducible k-points) and 14 s (315 irreducible k-points) on 4 vCPUs (AMD EPYC).", "Together these used 8.9 vCPU-minutes."]}}